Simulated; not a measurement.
{"formula": "Cs5BiMo4O16", "space_group": "C2/c", "property": "point defect", "of": {"defect": "Bi on Mo's site", "site": ["Mo", "8f", 0.2094, 0.3122, 0.6386]}, "method": {"name": "HSE06 supercell at one k-point, with the atoms held where r²SCAN left them after a search in PBEsol, and corrected for its size", "program": "VASP 6.6.1, with our DFT code for the band gap and the permittivities, and pydefect 0.10.1 for the correction"}, "notes": ["Each charge's spin was chosen at a k-point that splits degenerate levels, and in PBEsol unless another came close there, so a higher one may be the true one. Only the nearest neighbours are listed, so longer bonds may be left out.", "The remaining notes are on the crystal's structure and ground state.", "With spin–orbit coupling a gap in r²SCAN is usually too narrow, so it needn't be nearer the real one than the gap without."], "caution": "Some of these results are doubtful; see the notes after them.", "structure": {"cell": {"a": 8.393, "b": 25.449, "c": 10.475, "beta": 109.98}, "sites": [["Cs", "4e", 0, 0.0606, 0.25], ["Cs", "8f", 0.1106, 0.4405, 0.9434], ["Cs", "8f", 0.121, 0.1879, 0.948], ["Bi", "4e", 0, 0.3043, 0.25], ["Mo", "8f", 0.2094, 0.3122, 0.6386], ["Mo", "8f", 0.2247, 0.0725, 0.6468], ["O", "8f", 0.0027, 0.0753, 0.5799], ["O", "8f", 0.0268, 0.31, 0.4829], ["O", "8f", 0.1084, 0.1792, 0.4024], ["O", "8f", 0.1918, 0.363, 0.7453], ["O", "8f", 0.1893, 0.3658, 0.2648], ["O", "8f", 0.1996, 0.4388, 0.4862], ["O", "8f", 0.2119, 0.4809, 0.2419], ["O", "8f", 0.2284, 0.2511, 0.727]], "relaxed_in": "r²SCAN", "starting_structure": "a calculated one from the Materials Project"}, "values": {"host_band_gap_eV": 4.87, "stable_charges": null, "transition_levels": [{"charges": "+3/+2", "above_valence_band_eV": 1.02, "below_conduction_band_eV": 3.85}, {"charges": "+2/0", "above_valence_band_eV": null, "below_conduction_band_eV": null}, {"charges": "0/-1", "above_valence_band_eV": 2.12, "below_conduction_band_eV": 2.75}]}, "ground_state": {"method": "r²SCAN", "program": "our DFT code", "energy_above_hull_meV_per_atom": 0, "magnetic_order": "none"}, "notes_on_the_results": {"notes": ["Charges from +3 to −1 were calculated, in a supercell of 104 atoms whose images lie 11.0 Å apart. There, at one mean-value k-point, away from Γ, VASP relaxed 22 defect structures with PBEsol, and then, with r²SCAN, the best at each charge that the defect held. A relaxation stops, often at its first step in the second functional, once it is predicted to gain under 4 meV more in the first or 8 meV in the second, and that gain is counted. One that runs out of steps may have up to 50 meV left. The size correction (after Kumagai and Oba) uses a static permittivity of 7.6 to 14.1 by axis. Of two sites it is on the one that is lowest at a charge of −1, by 0.49 eV in PBEsol. Its other charges were started only there, and on another site its levels may differ.", "VASP then ran HSE06 on five of the defect's structures and on the perfect cell, with the atoms held. Those are the states that were stable in r²SCAN or might become so, and the hybrid hasn't tested any other charge. The valence-band top is the perfect cell's highest level, moved by r²SCAN's step from its k-point to the true top, and the gap of 4.9 eV is HSE06's by our DFT code. These values leave out spin–orbit coupling, which narrows the ground state's gap by 0.45 eV.", "The study in r²SCAN has these doubts. The closed shell at a charge of +1 came out unstable beside a stable open one, from whose structure it wasn't started. So a lower form or spin of it may have been missed, and its energy and levels aren't settled. A separate search, for the crystal's doping limits, found this defect lower, with a formation energy at the valence-band top of 8.56 eV at a charge of −2 and 12.24 eV at −3, though perhaps on another site. So a stable charge or a level may be missing or wrong here. The hybrid ran only on its structures, so a level beside a charge of +1 isn't settled here either.", "As the Fermi level rises through the gap, the defect's charge seems to go from +3 to +2, then 0, then −1. (+3/+2) lies 1.02 eV above the valence-band top and 3.85 eV below the conduction-band bottom. (+2/0) isn't settled, and came out 1.04 eV above the valence-band top and 3.83 eV below the conduction-band bottom. It takes more than one electron at once (negative U), and there the charge +1 lies 0.62 eV higher. (0/−1) lies 2.12 eV above the valence-band top and 2.75 eV below the conduction-band bottom.", "Counting from the valence-band top, the study from r²SCAN's energies, in the same gap, has (+3/+2) at 0.82 eV; (+2/0) at 1.13 eV; (0/−1) at 1.90 eV. Not all of that study's levels are settled.", "At a charge of −1, it has 4 O at 1.98 to 2.06 Å, where Mo had 4 O at 1.74 to 1.82 Å, and one O atom has moved 0.9 Å off its site. At a charge of 0, with one unpaired electron and 92% of the atoms' spin on two O, it has 3 O at 2.05 to 2.28 Å, where Mo had 4 O at 1.74 to 1.82 Å (of which 1 O is now 3.05 Å away), and lies 0.4 Å off the site, and one O atom has moved 3.0 Å off its site, and two O have formed a bond of 1.33 Å. At a charge of +2, with one unpaired electron and 91% of the atoms' spin on two O, it has 3 O at 2.04 to 2.30 Å, where Mo had 4 O at 1.74 to 1.82 Å (of which 1 O is now 3.13 Å away), and lies 0.3 Å off the site, and one O atom has moved 3.2 Å off its site, and two O have formed a bond of 1.32 Å. At a charge of +3, with two unpaired electrons and 93% of the atoms' spin on two O, it has 3 O at 2.01 to 2.23 Å, where Mo had 4 O at 1.74 to 1.82 Å (of which 2 O are now 2.64 to 3.17 Å away), and lies 0.6 Å off the site, and one O atom has moved 3.0 Å off its site, and two O have formed a bond of 1.23 Å.", "At a charge of +3, HSE06 leaves a force of 1.3 eV/Å, net of any in the perfect cell, on an atom, so that state might gain up to some tenths of an eV by relaxing.", "In the study in r²SCAN, the last hole at a charge of +3 is bound hardly more deeply, if at all, than one that traps itself in the perfect crystal, which gains 0.84 eV with its self-interaction avoided. So it may belong or pass to the host, and that charge may not be stable. In such a compound of Bi and Mo, HSE06's gap may be too wide as well as too narrow, and the levels' depths err with it.", "The remaining notes are on the crystal's structure and ground state.", "The ground state's band edges weren't searched for again with spin–orbit coupling, so its gap with that may be too wide.", "Without spin–orbit coupling, a wide gap in r²SCAN of an oxide of Bi is typically within about 10% of the measured edge of absorption."], "on_the_method": {"known_error": "This sort of defect wasn't checked systematically, but donors' levels deeper than 0.1 eV were 0.3 eV from measured ones on average, and anion vacancies' 0.5 eV."}}, "run_times": {"this_property": ["Our DFT code, r²SCAN single point (52 atoms, 10 k-points): 12 s on 16 vCPUs (AMD EPYC).", "Our DFT code, HSE06 single point with band energies (52 atoms, 6 k-points, bands at 1 k-point): 6.3 min on 32 vCPUs (Intel Xeon).", "Our DFT code, r²SCAN single point with band energies (52 atoms, 20 k-points, bands at 4 k-points): 53 s on 16 vCPUs (Intel Xeon).", "Our DFT code, r²SCAN DFPT Γ-point phonons, permittivity and Born charges with their ground state (52 atoms, 10 k-points, further k-points of its own for the field's response): 4.5 min on 16 vCPUs (AMD EPYC).", "pydefect, finite-size charge corrections, 26 runs: 2 to 3 s each on 4 vCPUs, summing to 65 s.", "Its runs, timed or not, include those on the perfect crystal, and the semilocal search for the defect's structures."]}}